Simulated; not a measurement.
{"formula": "TiFeCoNi", "space_group": "Pmmm", "property": "relaxed structure and formation energy", "method": {"name": "r²SCAN", "program": "dft", "known_error": "On magnetic metals in our tests, it missed measured formation enthalpies by 0.08 eV per atom and volumes by 2% on average. Its competing phases and elements may have used any of our builds. Put on one zero, their energies agreed within 0.13 meV per atom in nine of ten, but about one magnetic run in fifty ended in another state."}, "notes": ["A learned potential took the relaxation's first steps, and DFT finished it. No distortion of lower symmetry was looked for, except any that an order of spins or orbitals brings, so the crystal may be unstable against one.", "The hull is built from a list of measured and predicted phases of these elements, in the same method. Most of those were relaxed by a learned potential and then loosely by DFT, which in a few left the potential's cell as it was.", "In our tests the cohesive energies of 22 transition metals missed by 0.4 eV per atom on average, and a compound carries its elements' errors in proportion.", "The states at the Fermi level are averaged over about 0.1 eV.", "Our list of phases has no other structure of this formula, so none was compared.", "r²SCAN puts the magnetic metals Cr, Fe and Co too low in energy beside many of their compounds, so one that has been made can seem unstable, most of all where that element is among its competing phases. In our tests, the formation energies of CoSb, Co₂P, Zr₂Co, HfCo₂, FeGe, FeSi and Cr₃Si lay about 0.1 to 0.2 eV per atom above measured ones, but those of Pt's alloys with Cr or Fe (CrPt₃, FePt, FePt₃ and Fe₃Pt) lay about as far below.", "r²SCAN can give a metal moments that are too large, or that the real one lacks, and can choose the wrong order."], "values": {"formation_energy_eV_per_atom": -0.236, "energy_above_hull_meV_per_atom": 108, "cohesive_energy_eV_per_atom": 4.92, "band_gap_eV": 0.0, "states_at_fermi_level_per_eV_per_atom": 0.52, "unenhanced_sommerfeld_coefficient_mJ_per_K2_per_mol_of_atoms": 1.23, "density_g_per_cm3": 7.73, "volume_Å3_per_atom": 11.88, "magnetic_order": "ferrimagnetic", "kind_of_order_is_decided_in_this_method": true, "net_moment_μB_per_formula_unit": 2.81, "dimensions_of_bonding": 3, "is_polar": false, "nearest_neighbours_Å": {"Fe–Co": 2.53, "Ti–Ni": 2.53}, "neighbours": {"Ti": "4 Ni at 2.53 Å, 4 Co at 2.54 Å and 4 Fe at 2.62 Å [cuboctahedron]", "Fe": "4 Co at 2.53 Å, 4 Ni at 2.54 Å and 4 Ti at 2.62 Å [cuboctahedron]", "Co": "4 Fe at 2.53 Å, 4 Ti at 2.54 Å and 4 Ni at 2.62 Å [cuboctahedron]", "Ni": "4 Ti at 2.53 Å, 4 Fe at 2.54 Å and 4 Co at 2.62 Å [cuboctahedron]"}, "shortest_distances_of_other_pairs_Å": {"Ti–Ti": 3.47, "Fe–Fe": 3.47, "Co–Co": 3.47, "Ni–Ni": 3.47}, "lowest_mixture_of_other_formulas": [{"formula": "TiNi3", "space_group": "P6_3/mmc", "share_of_atoms": 0.333, "formation_energy_eV_per_atom": -0.465, "structure_is_from": "the Materials Project"}, {"formula": "Fe9Co7", "space_group": "Pm-3m", "share_of_atoms": 0.29, "formation_energy_eV_per_atom": -0.205, "structure_is_from": "the Materials Project"}, {"formula": "TiCo", "space_group": "Pm-3m", "share_of_atoms": 0.246, "formation_energy_eV_per_atom": -0.408, "structure_is_from": "the Materials Project"}, {"formula": "TiFe2", "space_group": "Fd-3m", "share_of_atoms": 0.13, "formation_energy_eV_per_atom": -0.218, "structure_is_by_analogy": true}], "energy_above_that_mixture_meV_per_atom": 108}, "structure": {"cell": {"a": 3.471, "b": 3.721, "c": 3.68}, "sites": [["Ti", "1a", 0, 0, 0], ["Fe", "1g", 0, 0.5, 0.5], ["Co", "1f", 0.5, 0.5, 0], ["Ni", "1d", 0.5, 0, 0.5]], "relaxed_in": "r²SCAN", "before_relaxation": {"source": "a calculated one from the Alexandria database", "space_group": "Pmmm", "cell": {"a": 3.556, "b": 3.656, "c": 3.676}, "sites": [["Ti", "1a", 0, 0, 0], ["Fe", "1g", 0, 0.5, 0.5], ["Co", "1f", 0.5, 0.5, 0], ["Ni", "1d", 0.5, 0, 0.5]]}}, "notes_on_the_results": {"notes": ["The formation energy is relative to ω-Ti (lower in r²SCAN than its usual form), ferromagnetic bcc Fe, ferromagnetic fcc Co (lower in r²SCAN than its usual form) and ferromagnetic fcc Ni.", "The TiFe₂ in the mixture lies 7 meV per atom below a measured form, which is in space group P6_3/mmc (COD 1539904)."]}, "run_times": {"relaxation_and_ground_state": ["The learned potential PET-OMat, first guess at the structure, which DFT may not use (4 atoms): 8 s on 4 vCPUs (AMD EPYC).", "r²SCAN single point, 2 runs (4 atoms, spin-polarised): 14 s (200 k-points) and 32 s (896 k-points, light settings) on 4 vCPUs (AMD EPYC).", "r²SCAN relaxation, 4 runs (spin-polarised): from 10 s (4 atoms, 784 k-points, 8 steps) to 29 s (4 atoms, 4,368 k-points, 6 steps) on 16 vCPUs (AMD EPYC), summing to 77 s.", "r²SCAN single point, 11 runs (light settings): from 7 s (4 atoms, 896 k-points) to 33 s (8 atoms, 448 k-points, spin-polarised) on 4 vCPUs (AMD EPYC), summing to 3.5 min.", "r²SCAN single point, 3 runs (8 atoms, spin-polarised): from 12 s (448 k-points, light settings) to 17 s (8×8×8 k-mesh, light settings) on 16 vCPUs (AMD EPYC), summing to 44 s.", "r²SCAN single point with band energies (4 atoms, 4,368 k-points, bands at 698 k-points, spin-polarised): 19 s on 16 vCPUs (AMD EPYC).", "Together these used 55 vCPU-minutes."]}}